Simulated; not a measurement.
{"formula": "PdAuSi", "space_group": "F-43m", "property": "Mössbauer parameters", "of": {"nucleus": "197Au"}, "method": {"name": "r²SCAN", "program": "dft", "known_error": "In our tests on ten salts, and no alloy, its splittings missed the measured ones by 0.4 mm/s on average, and by as much where they were small."}, "notes": ["The parameters are for atoms at rest. They are calculated with harder PAW data than usual. Velocities are for the γ ray of 77.3 keV.", "The line was fitted to shifts from −1.47 to +2.45 mm/s, so one outside that range may be further off.", "The values leave out spin–orbit coupling."], "structure": {"cell": {"a": 5.829}, "sites": [["Pd", "4a", 0, 0, 0], ["Au", "4b", 0.5, 0.5, 0.5], ["Si", "4c", 0.25, 0.25, 0.25]], "relaxed_in": "r²SCAN", "starting_structure": "a calculated one from the Open Quantum Materials Database"}, "values": {"sites": {"Au": {"isomer_shift_mm_per_s": null, "quadrupole_splitting_mm_per_s": 0}}}, "ground_state": {"method": "r²SCAN", "program": "dft", "energy_above_hull_meV_per_atom": 79, "magnetic_order": "none"}, "notes_on_the_results": {"notes": ["At Au the isomer shift comes out as +2.70 mm/s.", "By Löwdin's projections, Au's d orbitals hold 9.57 electrons. These counts move charge from anions to cations, so they compare only between sites with like neighbours, and to about 0.03 electron.", "The isomer shift is against a source in Pt, from the density at the nucleus by a straight line that is fitted to the measured shifts of 12 sites. It misses those by nearly a fifth of their range, so the shift isn't given as a value."]}, "run_times": {"this_property": ["r²SCAN single point with electric field gradients, 2 runs (3 atoms, 800 eV cutoff): 22 s (20×20×20 k-mesh) and 53 s (27×27×27 k-mesh) on 4 vCPUs (AMD EPYC).", "r²SCAN single point (3 atoms, 16×16×16 k-mesh): 10 s on 4 vCPUs (AMD EPYC).", "Together these used 5.7 vCPU-minutes."]}}